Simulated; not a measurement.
{"formula": "YbRhSn", "space_group": "P-62m", "property": "Mössbauer parameters", "of": {"nucleus": "119Sn"}, "method": {"name": "r²SCAN", "program": "dft", "known_error": "In our tests its isomer shifts missed 27 measured ones by 0.12 mm/s on average, and its splittings were typically a quarter off, and too large for tin(II)."}, "notes": ["The parameters are for atoms at rest. Velocities are for the γ ray of 23.87 keV. The splitting has the sign of eQVzz, for the excited level's tabulated quadrupole moment Q of −132 mb (Stone, IAEA, INDC(NDS)-0833, 2021).", "The isomer shift is against CaSnO₃ or SnO₂, from the density at the nucleus by a straight line that is fitted to the measured shifts of 27 sites. How well it ranks similar crystals hasn't been tested.", "Spin–orbit coupling is left out, which can move the gradients at and beside Yb and Sn. In our tests it moved some heavy elements' by next to nothing, and Bi's in Bi₂Se₃ by over half.", "The remaining notes are on the crystal's structure and ground state.", "A real form can lie above another if it is made at high pressure or temperature. DFT can also misrank two forms, as r²SCAN puts rutile above anatase, and hcp Co above bcc.", "r²SCAN binds trivalent Yb too weakly, by about 0.6 eV for each Yb atom beyond its usual error, and divalent YbCl₂ by 0.4, in our tests against measurement. It also puts Yb's filled 4f levels too high, which narrows the gap of a compound of divalent Yb or closes it."], "caution": "The crystal's structure or ground state is in some doubt; see the notes after the results.", "structure": {"cell": {"a": 7.352, "c": 3.995}, "sites": [["Yb", "3f", 0.4077, 0, 0], ["Rh", "1a", 0, 0, 0], ["Rh", "2d", "1/3", "2/3", 0.5], ["Sn", "3g", 0.7407, 0, 0.5]], "relaxed_in": "r²SCAN", "starting_structure": "a measured one from the Crystallography Open Database"}, "values": {"sites": {"Sn": {"isomer_shift_mm_per_s": 1.78, "quadrupole_splitting_mm_per_s": -0.12, "Vzz_1e21_V_per_m2": 1.45, "asymmetry": 0.42, "Vzz_axis": "at right angles to c"}}}, "ground_state": {"method": "r²SCAN", "program": "dft", "energy_above_hull_meV_per_atom": 15, "magnetic_order": "none"}, "notes_on_the_results": {"notes": ["At Sn, a coarser mesh of k-points changes the quadrupole splitting by 0.01 mm/s.", "By Löwdin's projections, Sn's valence shell holds 1.20 s and 2.64 p electrons, of which the p orbital along the axis of Vzz holds 0.85 electrons, and the two across it 0.90 each on average. These counts move charge from anions to cations, so they compare only between sites with like neighbours, and to about 0.03 electron. In our tests an imbalance of under 0.2 electron followed the gradient poorly. In a few test crystals an s electron was worth about +3.6 mm/s of shift, and a p electron −0.4.", "The remaining notes are on the crystal's structure and ground state.", "Its cell's c ends 9% longer than in the measured structure from which it began, which is beyond the usual error.", "The crystal lies 15 meV per atom above another structure of this formula, one built by analogy in space group Pnma.", "Spin–orbit coupling takes the ground state's density of states at the Fermi level from 0.97 to 2.16 per eV per atom. So large a change may come from a sharp peak, and is then unreliable."]}, "run_times": {"this_property": ["r²SCAN single point with electric field gradients (9 atoms, 2,541 k-points): 44 s on 16 vCPUs (AMD EPYC).", "r²SCAN single point with electric field gradients (9 atoms, 1,296 k-points): 71 s on 4 vCPUs (AMD EPYC).", "r²SCAN single point (9 atoms, 768 k-points): 73 s on 4 vCPUs (AMD EPYC).", "Together these used 21 vCPU-minutes."]}}